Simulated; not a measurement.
{"formula": "BaAu2GaSi", "space_group": "P4/nmm", "property": "electric field gradients and quadrupole couplings", "method": {"name": "r²SCAN", "program": "dft", "known_error": "In our tests on 74 crystals, 83 quadrupole couplings of various elements lay typically 10% from the measured ones, and within 25% four times in five, though small ones can be far off."}, "notes": ["Spin–orbit coupling is left out, which can move the gradients at and beside Au. In our tests it moved some heavy elements' by next to nothing, and Bi's in Bi₂Se₃ by over half."], "caution": "Some of these results are doubtful; see the notes after them.", "structure": {"origin_choice": 2, "cell": {"a": 4.562, "c": 10.53}, "sites": [["Ba", "2c", 0.25, 0.25, 0.2475], ["Au", "2a", 0.75, 0.25, 0], ["Au", "2c", 0.25, 0.25, 0.6337], ["Ga", "2b", 0.75, 0.25, 0.5], ["Si", "2c", 0.25, 0.25, 0.8767]], "relaxed_in": "r²SCAN", "starting_structure": "a calculated one from the Open Quantum Materials Database"}, "values": {"sites": null}, "ground_state": {"method": "r²SCAN", "program": "dft", "energy_above_hull_meV_per_atom": 21, "magnetic_order": "none"}, "notes_on_the_results": {"notes": ["The gradients are for atoms at rest. Vzz is the tensor's principal value of largest size, in 10²¹ V/m², and η its asymmetry. C_Q is the size of eQVzz/h, for ¹⁹⁷Au, which has spin 3/2 and Q = +547 mb (Stone, IAEA, INDC(NDS)-0833, 2021). A site's number counts its element's sites in the structure's order. None is given as a value, since a gradient at Au didn't settle.", "The gradient at Au1 didn't settle, since its Vzz of about +1.42 changes by 0.46 on a coarser mesh of k-points.", "At Au2, Vzz = −7.93 along c (towards a neighbouring Si) and η = 0, so ¹⁹⁷Au has C_Q = 105 MHz and its NQR line at 52.5 MHz.", "By Löwdin's projections, Au2's d orbitals hold 9.55 electrons, and dxy + dx²−y² − (dxz + dyz)/2 − dz² is +0.01, with z along the axis of Vzz. These counts move charge from anions to cations, so they compare only between sites with like neighbours, and to about 0.03 electron. A positive imbalance makes Vzz more positive, but uneven p orbitals, which aren't counted, often outweigh it.", "Vzz at other sites: Ba +3.94, Ga −2.34, Si +0.71.", "At another element's site that isn't called unsure, a coarser mesh of k-points may change the gradient by up to a quarter, or by 0.04 × 10²¹ V/m² where it is small."]}, "run_times": {"this_property": ["r²SCAN single point with electric field gradients (10 atoms, 1,800 k-points, 800 eV cutoff): 50 s on 16 vCPUs (AMD EPYC).", "r²SCAN single point with electric field gradients (10 atoms, 800 k-points, 800 eV cutoff): 78 s on 4 vCPUs (AMD EPYC).", "r²SCAN single point (10 atoms, 384 k-points): 27 s on 4 vCPUs (AMD EPYC).", "Together these used 20 vCPU-minutes."]}}